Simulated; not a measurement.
{"material": "amorphous As₂₉Ge₁₅S₄₆Te₁₀", "nominal_atomic_percent": {"As": 29.0, "Ge": 15.0, "S": 46.0, "Te": 10.0}, "how_its_cells_were_made": "A learned potential (a NEP) cooled 6 melts of about 100 atoms (starting temperature 1200 K) at 0.7 K/ps, under 0.3 GPa, and another, PET-MAD, annealed them. VASP, in r²SCAN+rVV10 without spin, then relaxed each glass's atoms and volume at 0 K. The melts were cooled under a load, which was chosen to bring six trial glasses near their measured densities. So fast a quench leaves more disorder than a real glass has, and the composition may really crystallise or unmix.", "cell": "Number 2 of 6. One cell's values scatter about the glass's.", "atoms_in_the_cell": {"As": 30, "Ge": 15, "S": 47, "Te": 10}, "structure": {"method": "A learned potential's quench, last relaxed in r²SCAN+rVV10 by our DFT code.", "cubic_cell_side_angstrom": 14.516, "positions_angstrom": {"As": [[6.82, 12.81, 3.12], [13.4, 9.48, 2.42], [1.02, 9.49, 13.89], [0.77, 1.34, 4.7], [3.8, 0.4, 6.03], [2.09, 8.86, 4.52], [0.79, 10.71, 3.36], [5.42, 9.28, 3.02], [7.63, 14.3, 8.39], [0.81, 3.56, 11.32], [3.96, 12.02, 1.17], [3.23, 8.69, 13.0], [6.05, 2.61, 1.43], [9.41, 0.43, 3.43], [10.8, 12.78, 11.72], [0.37, 10.69, 8.92], [7.65, 8.21, 5.11], [3.16, 9.53, 10.61], [2.22, 2.13, 9.77], [7.7, 5.91, 13.5], [9.18, 2.99, 3.19], [4.18, 2.93, 12.89], [11.1, 10.5, 8.89], [14.28, 6.4, 1.12], [4.63, 11.61, 3.52], [2.26, 10.21, 1.45], [0.47, 0.43, 10.24], [13.1, 9.12, 8.08], [8.57, 5.57, 10.13], [3.27, 8.2, 2.38]], "Ge": [[13.47, 12.22, 13.8], [10.78, 11.25, 1.07], [13.94, 2.82, 1.87], [7.99, 7.89, 7.51], [11.31, 5.77, 13.72], [7.17, 11.51, 14.3], [6.89, 1.33, 5.23], [12.17, 14.33, 1.64], [10.23, 7.4, 9.8], [12.42, 5.64, 2.59], [7.71, 11.29, 7.64], [13.21, 8.3, 4.55], [1.16, 13.08, 6.75], [4.73, 6.44, 11.48], [12.05, 4.58, 10.44]], "S": [[7.12, 9.49, 8.79], [4.35, 7.82, 9.76], [11.64, 3.89, 12.55], [14.28, 1.69, 12.0], [1.2, 8.78, 9.77], [12.24, 12.02, 10.12], [13.98, 3.93, 9.48], [10.28, 9.41, 10.72], [13.57, 13.41, 7.31], [6.03, 12.77, 7.73], [7.73, 11.67, 12.32], [1.46, 13.68, 4.59], [10.72, 5.08, 1.25], [10.36, 13.42, 0.7], [13.12, 3.82, 3.68], [7.4, 3.38, 4.51], [12.62, 13.86, 12.61], [0.6, 7.17, 4.78], [1.12, 1.51, 2.45], [5.51, 1.66, 6.97], [13.11, 7.09, 13.85], [9.19, 12.64, 8.62], [2.8, 6.5, 12.64], [11.8, 10.92, 3.05], [7.16, 5.99, 8.41], [5.16, 10.44, 0.1], [12.27, 6.78, 10.48], [12.78, 9.94, 6.0], [11.54, 6.83, 4.27], [0.9, 11.5, 12.9], [8.25, 2.88, 1.1], [5.76, 0.28, 3.6], [9.64, 7.11, 13.07], [2.69, 14.22, 7.94], [14.03, 13.1, 1.28], [8.83, 0.3, 5.64], [1.61, 10.9, 6.98], [5.41, 8.52, 5.19], [6.73, 13.43, 0.92], [11.66, 0.15, 3.81], [6.48, 7.51, 12.44], [2.68, 2.3, 5.47], [0.39, 4.31, 0.5], [12.38, 1.79, 0.64], [10.21, 7.71, 7.56], [5.83, 1.75, 13.85], [12.08, 10.47, 13.92]], "Te": [[13.55, 1.22, 8.16], [7.17, 6.53, 1.5], [4.96, 5.07, 1.0], [10.07, 0.69, 10.79], [7.35, 0.54, 10.91], [3.6, 0.77, 11.54], [5.26, 4.05, 10.75], [8.61, 9.98, 1.4], [8.59, 10.64, 5.29], [10.16, 3.88, 8.85]]}}, "density": {"method": "The volume that VASP's r²SCAN+rVV10 gave after the learned potential's quench.", "known_error": "It was about 4% under the measured density in 32 chalcogenide glasses and films.", "g_per_cm3": 3.32}, "thermal_conductivity": {"method": "Calculated by the harmonic theory of Allen and Feldman, in r²SCAN+rVV10 without spin, by our plane-wave PAW DFT code. That relaxed the cell's atoms again at its volume, to 0.003 eV/Å, and found its force constants by perturbation theory, at 300 eV and Γ. They were interpolated to 4×4×4 wavevectors, with the long-ranged forces of the Born charges. A mode's diffusivity sums its couplings to the others by the heat flux, and we gave that sum's delta function a Gaussian's standard deviation of 0.53 meV, which is four spacings of the lower half of the modes. The modes have Bose–Einstein statistics, and the structure is frozen at every temperature. Anharmonicity, the long free paths of sound waves, any electrons' heat and a film's interfaces are left out.", "known_error": "It usually reads low, and it failed its check on changes. For about 35 chalcogenide glasses and films at room temperature, it gave a median of about 0.75 of the measured value, and 0.6 to 1.15 for eight in ten. Most bulk selenides read about 0.7, as did Ge₂Sb₂Te₅, the best-measured film, while one laboratory's films and two Te-rich glasses mostly read high. It followed the changes among bulk Ge–Ga–Se glasses, but among like tellurides it did worse than assuming none. Other temperatures are unchecked, and many such glasses soften or crystallise below 600 K.", "at_300_k_w_per_m_k": 0.16, "along_x_y_and_z_at_300_k_w_per_m_k": [0.182, 0.147, 0.152], "by_temperature_w_per_m_k": {"100 K": 0.134, "150 K": 0.147, "200 K": 0.154, "250 K": 0.158, "300 K": 0.16, "400 K": 0.163, "500 K": 0.164, "600 K": 0.165}}, "dielectric_response": {"method": "Perturbation theory in r²SCAN+rVV10 by our DFT code, on one shifted k-point, with the ions' part from the harmonic modes at Γ. One soft mode can dominate that part in a cell.", "known_error": "These weren't checked against measurements, and defect levels in a quenched cell's gap can inflate them. In 99 chalcogenide cells the electronic constant was a median 6% above that of a method in VASP, and the static one 9%.", "electronic_dielectric_constant": 6.24, "static_dielectric_constant": 8.24, "mean_born_charges_e": {"As": 1.05, "Ge": 2.57, "S": -1.39, "Te": -0.47}}, "run_times": ["r²SCAN+rVV10 relaxation, perturbation theory with a field and Allen–Feldman sums in our DFT code (102 atoms): 783 s on 16 vCPUs (AMD EPYC)."]}